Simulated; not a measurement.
{"formula": "GdFeSb3", "space_group": "Pbcm", "property": "plasma frequency and Fermi velocity", "method": {"name": "r²SCAN", "program": "The DFT code and BoltzTraP2 26.3.1", "known_error": "In our tests on 28 metals, its plasma frequencies missed the measured ones by 13% in the median and were mostly too high, most of all in the magnets Fe and FeSn, at 1.7 and 2.6 times the measured."}, "notes": ["These are the figures of the magnetic order that is given, and can change much with that order.", "The remaining notes are on the crystal's structure and ground state.", "r²SCAN puts the magnetic metals Cr, Fe and Co too low in energy beside many of their compounds, so one that has been made can seem unstable, most of all where that element is among its competing phases.", "r²SCAN can give a metal moments that are too large, or that the real one lacks, and can choose the wrong order."], "caution": "Some of these results are doubtful; see the notes after them.", "values": {"plasma_frequency_eV": null, "rms_fermi_velocity_1e5_m_per_s": null, "resistivity_times_mean_free_path_1e-16_ohm_m2": null}, "structure": {"cell": {"a": 12.722, "b": 6.245, "c": 12.113}, "sites": [["Gd", "4c", 0.197, 0.25, 0], ["Gd", "4d", 0.1895, 0.7173, 0.25], ["Fe", "8e", 0.3987, 0.5493, 0.6454], ["Sb", "4c", 0.4687, 0.25, 0], ["Sb", "4c", 0.7281, 0.25, 0], ["Sb", "4d", 0.2723, 0.2248, 0.25], ["Sb", "4d", 0.4344, 0.5865, 0.25], ["Sb", "8e", 0.0032, 0.5143, 0.6234]], "relaxed_in": "r²SCAN", "starting_structure": "a measured one from the Crystallography Open Database"}, "ground_state": {"method": "r²SCAN", "program": "dft", "energy_above_hull_meV_per_atom": 58, "magnetic_order": "antiferromagnetic"}, "notes_on_the_results": {"notes": ["The sums over the Fermi surface are at 300 K, without spin–orbit coupling. The plasma frequency is Drude's, unscreened. All electrons are taken to have one mean free path λ, which isn't calculated. Correlations that make electrons heavier are left out. The figures below failed a check, so they are only a guide, and aren't given as values.", "The plasma frequency is 2.86 eV along b, 2.66 along c and 0.62 along a, with a root mean square of 2.28. The root-mean-square velocity is 3.64 × 10⁵ m/s. On their own k-mesh, these sums have 0.36 states per eV and atom at the Fermi level.", "The resistivity times λ is 24.4 × 10⁻¹⁶ Ω m² along b, 36.4 along c and 328 along a, with a harmonic mean of 41.9.", "These figures aren't quite converged: between the two densest k-meshes that were used, the lowest, the middle and the highest plasma frequency differ by 0.09, 0.14 and 0.14 eV, and their root mean square by 5%.", "These figures fail our check of the slopes at some points, where the interpolated ones are about 17% too shallow."]}, "run_times": {"this_property": ["r²SCAN single point with band energies, 20 runs (80 atoms, 48 k-points, spin-polarised): from 7.2 min (bands at 86 k-points) to 38 min (bands at 104 k-points) on 16 vCPUs, summing to 6.7 h.", "BoltzTraP2, band interpolation and Boltzmann transport, 5 runs (80 atoms): from 4 s (54 bands, 32 irreducible k-points) to 9 s (54 bands, 396 irreducible k-points) on 4 vCPUs, summing to 32 s.", "Together these used 107 vCPU-hours."]}}